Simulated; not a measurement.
{"formula": "Cu2GeSe3", "space_group": "P31m", "property": "relaxed structure and formation energy", "method": {"name": "r²SCAN", "program": "dft", "known_error": "On compounds other than oxides and halides in our tests, it missed measured formation enthalpies by 0.06 eV per atom and volumes by 1.6% on average. Its competing phases and elements may have used any of our builds. Put on one zero, their energies agreed within 0.13 meV per atom in nine of ten, but about one magnetic run in fifty ended in another state."}, "notes": ["A learned potential took the relaxation's first steps, and DFT finished it. No distortion of lower symmetry was looked for, except any that an order of spins or orbitals brings, so the crystal may be unstable against one.", "The hull is built from a list of measured and predicted phases of these elements, in the same method. Most of those were relaxed by a learned potential and then loosely by DFT, which in a few left the potential's cell as it was.", "In our tests the cohesive energies of 22 transition metals missed by 0.4 eV per atom on average, and a compound carries its elements' errors in proportion.", "The states at the Fermi level are averaged over about 0.1 eV.", "A label such as Cu1 counts that element's sites, in the structure's order.", "The formation energy is relative to fcc Cu, diamond Ge and trigonal Se."], "structure": {"cell": {"a": 6.832, "c": 6.477}, "sites": [["Cu", "1a", 0, 0, 0], ["Cu", "3c", 0.3296, 0, 0.4639], ["Ge", "2b", "1/3", "2/3", 0.9972], ["Se", "1a", 0, 0, 0.3653], ["Se", "2b", "1/3", "2/3", 0.3662], ["Se", "3c", 0.3263, 0, 0.8404]], "relaxed_in": "r²SCAN", "before_relaxation": {"source": "a calculated one from the Open Quantum Materials Database", "space_group": "P31m", "cell": {"a": 6.894, "c": 6.561}, "sites": [["Cu", "1a", 0, 0, 0], ["Cu", "3c", 0.329, 0, 0.4641], ["Ge", "2b", "1/3", "2/3", 0.9977], ["Se", "1a", 0, 0, 0.364], ["Se", "2b", "1/3", "2/3", 0.3696], ["Se", "3c", 0.3242, 0, 0.8402]]}}, "values": {"formation_energy_eV_per_atom": -0.212, "energy_above_hull_meV_per_atom": 94, "cohesive_energy_eV_per_atom": 3.42, "band_gap_eV": 0.0, "states_at_fermi_level_per_eV_per_atom": 0.44, "unenhanced_sommerfeld_coefficient_mJ_per_K2_per_mol_of_atoms": 1.04, "density_g_per_cm3": 5.54, "volume_Å3_per_atom": 21.82, "magnetic_order": "none", "dimensions_of_bonding": 3, "is_polar": true, "nearest_neighbours_Å": {"Cu–Se": 2.34, "Ge–Se": 2.39}, "neighbours": {"Cu1": "4 Se (1 at 2.37 and 3 at 2.46 Å) [CuSe₄ tetrahedron, angles 104 to 115°]", "Cu2": "4 Se (1 at 2.34, 2 at 2.38 and 1 at 2.44 Å) [CuSe₄ tetrahedron, angles 105 to 113°]", "Ge": "4 Se (1 at 2.39 and 3 at 2.52 Å) [GeSe₄ tetrahedron, angles 105 to 114°]", "Se1": "4 Cu (3 at 2.34 and 1 at 2.37 Å)", "Se2": "3 Cu at 2.38 Å and 1 Ge at 2.39 Å", "Se3": "2 Cu at 2.44 and 2.46 Å and 2 Ge at 2.52 Å"}, "shortest_distances_of_other_pairs_Å": {"Cu–Cu": 3.75, "Cu–Ge": 3.79, "Ge–Ge": 3.94}, "lowest_mixture_of_other_formulas": [{"formula": "Cu5Ge2Se7", "space_group": "C2", "share_of_atoms": 0.933, "formation_energy_eV_per_atom": -0.311, "structure_is_by_analogy": true}, {"formula": "GeSe2", "space_group": "P2_1/c", "share_of_atoms": 0.05, "formation_energy_eV_per_atom": -0.317, "structure_is_from": "the Materials Project"}, {"formula": "Ge", "share_of_atoms": 0.017}], "energy_above_that_mixture_meV_per_atom": 94}, "measured": ["Measured on Cu2GeSe3 (monoclinic): band gap 0.78 eV.", "Measured on Cu2GeSe3 (monoclinic): density 5.622 g/cm³ (calculated from lattice parameters, X-ray).", "Measured on Cu2GeSe3 (tetragonal): density 5.57 g/cm³ (directly measured).", "Measured on Cu2GeSe3 (tetragonal): density 5.57 g/cm³ (experimental, not X-ray).", "Measured on Cu2GeSe3 (Cc): formation enthalpy -173.9 kJ/mol, or -0.3004 eV/atom (powder, 298 K, EMF with a solid Cu+ electrolyte).", "Measured on Cu2GeSe3 (Cc): formation enthalpy -173.9 kJ/mol (powder, 298 K, EMF with a solid Cu+ electrolyte).", "Measured on Cu2GeSe3 (Cc): volume 21.48 Å³/atom (293 K, diffraction)."], "notes_on_the_results": {"notes": ["Through its 4 Se, Cu1 shares corners with 6 Cu (Cu–Se–Cu 106 to 115°) and 6 Ge. Through its 4 Se, Cu2 shares corners with 8 Cu (Cu–Se–Cu 106 to 115°) and 4 Ge. Through its 4 Se, Ge shares corners with 9 Cu and 3 Ge (Ge–Se–Ge 103°).", "Another structure of this formula, a measured one (COD 2108771) in space group Cc, lies 82 meV per atom below the crystal. That structure has a formation energy of −0.294 eV per atom and 21.6 Å³ per atom, and is listed with 12 atoms in its primitive cell. On its own mesh of k-points, that structure's gap is 0.1 eV in r²SCAN (a full calculation, which looks between those k-points, may find it up to 1 eV narrower, or closed).", "No lower state came from starting with parallel spins."]}, "run_times": {"relaxation_and_ground_state": ["The learned potential PET-MAD, first guess at the structure, which DFT may not use (12 atoms): 12 s on 4 vCPUs (AMD EPYC).", "r²SCAN single point, 4 runs (12 atoms): from 15 s (4×4×4 k-mesh, spin-polarised) to 39 s (150 k-points, spin-polarised, light settings) on 4 vCPUs, summing to 1.9 min.", "r²SCAN single point (12 atoms, 8×8×8 k-mesh): 24 s on 16 vCPUs (Intel Xeon).", "r²SCAN relaxation (12 atoms, 150 k-points, 5 steps): 32 s on 16 vCPUs (Intel Xeon).", "r²SCAN single point with band energies (12 atoms, 6×6×6 k-mesh, bands at 116 k-points): 40 s on 16 vCPUs (Intel Xeon).", "Together these used 34 vCPU-minutes."]}}